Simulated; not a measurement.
{"formula": "NbMo2Cr", "space_group": "F-43m", "property": "magnetic moments under pressure", "method": {"name": "r²SCAN, from cells of slightly less and more volume with the shape and atoms relaxed, at 0 K", "program": "dft", "known_error": "In our tests of r²SCAN on three strongly magnetic metals, the net moment's fall with pressure was within 12% of the measured one in two of them, but three times too small in YFe₂, and in 29 crystals whose d ln m/d ln V was 1 or more, another meta-GGA found no magnetic order in half, and typically differed by a factor of two in the rest."}, "notes": ["The remaining notes are on the crystal's structure and ground state.", "r²SCAN puts the magnetic metals Cr, Fe and Co too low in energy beside many of their compounds, so one that has been made can seem unstable, most of all where that element is among its competing phases.", "r²SCAN can give a metal moments that are too large, or that the real one lacks, and can choose the wrong order."], "values": {"log_moment_slope_with_log_volume": 6.94, "hydrostatic_bulk_modulus_GPa": 213}, "structure": {"cell": {"a": 6.249}, "sites": [["Nb", "4a", 0, 0, 0], ["Mo", "4b", 0.5, 0.5, 0.5], ["Mo", "4c", 0.25, 0.25, 0.25], ["Cr", "4d", 0.75, 0.75, 0.75]], "relaxed_in": "r²SCAN", "starting_structure": "a calculated one from the Open Quantum Materials Database"}, "ground_state": {"method": "r²SCAN", "program": "dft", "energy_above_hull_meV_per_atom": 148, "magnetic_order": "ferromagnetic"}, "notes_on_the_results": {"notes": ["With 2% less and more volume (steps of 0.02 in ln V), and the shape and atoms relaxed, in the same magnetic order, the pressure changes by +4.46 and −4.07 GPa, which is a bulk modulus of 213 GPa.", "The integral of the spin density's size, which is 0.58 μB per atom, changes by −14.52% when squeezed and by +13.23% when stretched, so d ln m/d ln V is 6.94. The net moment changes by −0.060 and +0.039 μB per formula unit."]}, "run_times": {"this_property": ["r²SCAN relaxation in a fixed cell, 3 runs (4 atoms, 15×15×15 k-mesh, spin-polarised, 1 step): 10 to 15 s each on 16 vCPUs (Intel Xeon), summing to 37 s."]}}